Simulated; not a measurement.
{"formula": "Ag4TiSe4", "space_group": "I-42m", "property": "piezoelectric response", "method": {"name": "r²SCAN+rVV10, from the Berry phases and stresses of strained cells, the Born charges and the vibrations at Γ, at 0 K, with the response to a field in r²SCAN", "program": "dft", "known_error": "In our tests of r²SCAN on three crystals like wurtzite, d₃₃ was 2 to 20% from the measured one, and a soft crystal's coefficients, or those whose electrons' and atoms' parts largely cancel, can be much further off."}, "notes": ["The remaining notes are on the crystal's structure and ground state.", "r²SCAN+rVV10 puts Cu's and Ag's filled d levels too high, so such a compound's gap is typically 0.6 to 1.1 eV too narrow, and can close."], "caution": "Some of these results are doubtful; see the notes after them.", "values": {"largest_longitudinal_e_C_per_m2": null, "largest_longitudinal_d_pC_per_N": null, "largest_shear_d_pC_per_N": null, "size_of_hydrostatic_d_pC_per_N": null, "largest_longitudinal_g_mV_m_per_N": null, "largest_thickness_coupling_k2_percent": null, "largest_shear_thickness_coupling_k2_percent": null, "largest_clamped_film_e31f_C_per_m2": null, "largest_harvesting_figure_GPa": null, "e_C_per_m2": null, "d_pC_per_N": null}, "structure": {"cell": {"a": 6.206, "c": 11.346}, "sites": [["Ag", "4c", 0, 0.5, 0], ["Ag", "4e", 0, 0, 0.2792], ["Ti", "2a", 0, 0, 0], ["Se", "8i", 0.226, 0.226, 0.1256]], "relaxed_in": "r²SCAN+rVV10", "starting_structure": "a calculated one, made by putting other elements into a structure from the Materials Project or the Crystallography Open Database and relaxing it with the learned potential PET-OMat"}, "ground_state": {"method": "r²SCAN+rVV10", "program": "dft", "energy_above_hull_meV_per_atom": 61, "magnetic_order": "none"}, "notes_on_the_results": {"notes": ["No reliable coefficients were found. The lowest vibration at Γ has a frequency of 17i cm⁻¹, which is within its error of zero, so the calculation can't tell whether the crystal would distort. That vibration's kinetic energy is 72% Ag and 28% Se."]}, "run_times": {"this_property": ["r²SCAN+rVV10 finite-difference Γ-point phonons with their ground state (9 atoms, 75 k-points): 76 s on 16 vCPUs (Intel Xeon).", "r²SCAN DFPT permittivity and Born charges with their ground state (9 atoms, 75 k-points, further k-points of its own for the field's response): 17 s on 16 vCPUs (AMD EPYC).", "Together these used 25 vCPU-minutes."]}}